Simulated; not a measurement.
{"material": "amorphous Hf₀.₇Tb₀.₃O₁.₈₅ on GaN", "family": "amorphous insulators on GaN and silicon carbide", "design": {"channel": "GaN", "host": "Hf", "guest": "Tb", "share": 0.3, "nitrogen": 0}, "what": "band alignment of amorphous Hf₀.₇Tb₀.₃O₁.₈₅ on GaN(0001)", "method": "The line-up is the mean of 10 stacks in r²SCAN, and the insulator's edges are the median of 6 vibrating cells in dielectric-dependent PBE0. All were quenched with the learned potential PET-MAD. The channel's edges are HSE06's, with spin–orbit coupling. The code is our DFT code, but for the channel's lattice and spin–orbit shift and the permittivity, which are VASP's. The interfaces are abrupt, with no interlayer. A stack has a gap if r²SCAN gives it over 0.3 eV at its one k-point. The others are averaged in, and the barriers are unsound if they are the majority. The optical permittivity is from r²SCAN in VASP.", "check_against_measurements": {"summary": "Barriers for holes were compared with 18 photoemission values from three groups, mostly of simple oxides on GaN. A change of insulator within one group's values was 0.63 eV off, against 1.03 eV for predicting no change, but among the metal oxides alone it was hardly better than predicting no change. Barriers for electrons failed the same check (1.6 eV off, no better than no change), and oxynitrides, the interface's own dipole and the other properties are unchecked.", "properties": {"barrier for holes": {"bar": "missed, with an error in a change of 0.63 eV, where 0.5 was allowed and predicting no change gives 1.03", "least_change_taken_as_resolved": "0.65 eV"}}, "failed": {"barrier for electrons": "an error in a change of 1.63 eV, against a bar of 0.50 and 1.60 for predicting no change"}}, "known_limit": "Against 12 measured cases on GaN and SiC, ten of this method's conduction edges were within about 0.8 eV, as often high as low. MgO's was about 3 eV too low, and that of an oxide of Al and Ti 1.5 eV too high. So a change in the barrier for electrons between insulators was no better than predicting none. Where our DFT code holds a lanthanide's 4f shell in the core, it uses pslibrary's PAW files with an added f projector. That projector was set by agreement with VASP, so a repeat in VASP isn't wholly independent.", "caveats": ["The learned potential treated Tb as Y. DFT has Tb with its 4f shell in the core, so the edges leave out any 4f levels.", "By our own rule, a cell is partly crystallised if its cations' strongest Bragg peak is over half a perfect crystal's. Glassy ones have 0.15 to 0.4 of it, and some lie between.", "The hybrid's gaps of these glasses can miss those of real films by about 2 eV either way. Silica's is 9.9 eV against a measured 8.9 (Afanas'ev and Stesmans, 2000), and MgO's barriers on GaN are 2.3 eV for holes and 0.1 for electrons, against a measured 1.2 and 2.8 (Supardan and colleagues, 2019)."], "against_photoemission": "This very pair wasn't compared. In the check's HfO₂ on GaN, the barrier for holes is 0.31 eV above the median of 2 series of measurements (whose values span 1.3 eV). This design may miss by another amount.", "percent_of_stacks_with_a_gap": 100.0, "channel_gap_ev": 3.154, "values": {"electron_barrier_ev": 1.765, "hole_barrier_ev": 1.134, "insulator_gap_ev": 6.053, "density_g_cm3": 8.732, "optical_permittivity": 4.046}, "standard_errors_of_sampling": {"electron_barrier_ev": 0.113, "hole_barrier_ev": 0.096, "insulator_gap_ev": 0.074, "density_g_cm3": 0.084, "optical_permittivity": 0.037}, "partly_crystallised_but_counted_with_the_rest": {"stacks": "0 of 10", "cells_of_the_glass": "1 of 6"}, "definitions": "The barrier for holes is the channel's valence edge less the insulator's, and that for electrons is the insulator's conduction edge less the channel's. By our own rule, the glass's valence edge passes over one filled level for every 20 anions, which in oxides usually puts it 0.2 to 0.7 eV under the highest, and with nitrogen can put it further. Its conduction edge passes over up to as many empty levels that are spread over fewer than ten atoms.", "run_times": ["r²SCAN and HSE06 on the channel's crystal in our DFT code (4 atoms): 11 s on 16 vCPUs (Intel Xeon).", "melt, quench and vibrations of the glass with PET-MAD, 6 runs (97 atoms): 1,595 to 2,672 s each on 4 vCPUs (AMD EPYC).", "r²SCAN relaxation of the glass in our DFT code, 6 runs (97 atoms): 107 to 1,004 s each on 16 vCPUs (AMD EPYC, Intel Xeon).", "levels of the glass in our DFT code, once with HSE06 and twice with dielectric-dependent PBE0, 6 runs (97 atoms): 552 to 1,578 s each on 16 vCPUs (AMD EPYC, Intel Xeon).", "melt and quench of the insulator on the channel with PET-MAD, 10 runs (291 atoms): 1,401 to 2,386 s each on 16 vCPUs (AMD EPYC).", "r²SCAN relaxation of the stack in our DFT code, 10 runs (381 atoms): 451 to 1,040 s each on 16 vCPUs (AMD EPYC, Intel Xeon)."]}